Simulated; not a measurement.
{"formula": "Zr2WCo3", "space_group": "R-3m", "property": "orbital make-up of the electronic states", "method": {"name": "r²SCAN, with Löwdin's projections of the states", "program": "our DFT code", "known_error": "In our tests on 61 crystals, our DFT code and VASP agreed within 0.05 eV on a centre and 1 point on a share nine times in ten, but another choice of orbitals often changes a share by 10 to 60% of itself, and typically moves a centre by 0.1 eV, or by 0.3 for an early metal's d and 0.7 for a metal's p."}, "notes": ["Our DFT code projects the states on free atoms' orbitals, made orthogonal by Löwdin's method, and our own script averages over energy, so counts and shares are approximate.", "A shell's centre is the mean energy of the middle 80% of its filled states, over all its element's atoms, and its marks are the means around their 10% and 90% points. Its count includes its share of the bonds, so a formally empty shell has one too.", "Energies are from the Fermi level, and states are counted down to −12 eV, or −17 for Zr 4d and W 5d. A shell may have gaps between its marks, so its centre is a mean and needn't be a level. Weight in a distant band can pull a mark far out, and the centre too.", "Densities of states are of both spins, and are converged to about 5%, except beside narrow peaks and in dips. Those at the Fermi level are averaged over about 0.1 eV, so beside a steep edge they take in its tail.", "The rest of the states lies in shells that aren't named, such as most elements' outer s, or in no orbital, as between the atoms. Most metals' empty p shells aren't projected on, so their neighbours' counts and shares take in part of that weight.", "These states are calculated without spin–orbit coupling, which would split W 5d.", "The remaining notes are on the crystal's structure and ground state.", "r²SCAN puts the magnetic metals Cr, Fe and Co too low in energy beside many of their compounds, so one that has been made can seem unstable, most of all where that element is among its competing phases.", "r²SCAN can give a metal moments that are too large, or that the real one lacks, and can choose the wrong order."], "structure": {"cell": {"a": 5.105, "c": 12.02}, "sites": [["Zr", "6c", 0, 0, 0.3714], ["W", "3a", 0, 0, 0], ["Co", "9d", 0.5, 0, 0.5]], "relaxed_in": "r²SCAN", "starting_structure": "a calculated one, made by putting other elements into a structure from the Materials Project or the Crystallography Open Database and relaxing it with the learned potential PET-OMat"}, "values": {"filled_shells": {"Zr 4d": {"electrons_per_atom": 3.2, "centre_eV": -2.31, "lower_mark_eV": -4.6, "upper_mark_eV": -0.4}, "W 5d": {"electrons_per_atom": 5.2, "centre_eV": -2.83, "lower_mark_eV": -4.7, "upper_mark_eV": -0.8}, "Co 3d": {"electrons_per_atom": 7.8, "centre_eV": -2.51, "lower_mark_eV": -4.1, "upper_mark_eV": -0.9}}, "states_at_the_fermi_level_per_eV_per_atom": 0.72, "mean_states_per_eV_per_atom_in_ranges_from_the_fermi_level": {"−1.5 to 0 eV": 0.91, "−0.3 to 0 eV": 0.9, "0 to 0.3 eV": 0.95, "0 to 1.5 eV": 1.13}, "shares_at_the_fermi_level_percent": {"Co 3d": 48, "Zr 4d": 31, "W 5d": 10, "the rest": 11}, "states_at_the_fermi_level_per_eV_per_atom_of_its_element": {"Zr 4d": 0.67, "W 5d": 0.43, "Co 3d": 0.69}}, "ground_state": {"method": "r²SCAN", "program": "our DFT code", "energy_above_hull_meV_per_atom": 101, "magnetic_order": "antiferromagnetic"}, "notes_on_the_results": {"notes": ["Within 1.5 eV of the Fermi level the density of states, per eV and atom and averaged over about 0.1 eV, is highest (1.32) at +0.30 eV. Within 1.5 eV of the Fermi level it is lowest (0.70) at +0.05 eV."]}, "run_times": {"this_property": ["Our DFT code, r²SCAN single point with density of states (12 atoms, 8×8×8 k-mesh, 15×15×15 k-mesh for the density of states, spin-polarised): 2.0 min on 16 vCPUs (AMD EPYC)."]}}